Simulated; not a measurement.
{"formula": "BaTaTeO6", "space_group": "P-31c", "property": "plasma frequency and Fermi velocity", "method": {"name": "r²SCAN", "program": "The DFT code and BoltzTraP2 26.3.1", "known_error": "In our tests on 28 metals, its plasma frequencies missed the measured ones by 13% in the median and were mostly too high, most of all in the magnets Fe and FeSn, at 1.7 and 2.6 times the measured."}, "notes": ["BoltzTraP2 interpolated the bands from 237 irreducible k-points. The sums over the Fermi surface are at 300 K, without spin–orbit coupling. The plasma frequency is Drude's, unscreened. All electrons are taken to have one mean free path λ, which isn't calculated. Correlations that make electrons heavier are left out."], "caution": "The crystal's structure or ground state is in some doubt; see the notes after the results.", "structure": {"cell": {"a": 5.446, "c": 11.331}, "sites": [["Ba", "2b", 0, 0, 0], ["Ta", "2c", "1/3", "2/3", 0.25], ["Te", "2d", "2/3", "1/3", 0.25], ["O", "12i", 0.0046, 0.399, 0.15]], "relaxed_in": "r²SCAN", "starting_structure": "a calculated one from the Alexandria database"}, "values": {"plasma_frequency_eV": 1.78, "rms_fermi_velocity_1e5_m_per_s": 2.76, "resistivity_times_mean_free_path_1e-16_ohm_m2": 43.8, "lowest_plasma_frequency_eV": 0.26, "highest_plasma_frequency_eV": 2.17, "resistivity_times_mean_free_path_along_best_axis_1e-16_ohm_m2": 29.5, "resistivity_times_mean_free_path_along_worst_axis_1e-16_ohm_m2": null}, "ground_state": {"method": "r²SCAN", "program": "dft", "energy_above_hull_meV_per_atom": 133, "magnetic_order": "none"}, "notes_on_the_results": {"notes": ["The plasma frequency is 2.17 eV in the ab plane and 0.26 along c, with a root mean square of 1.78. On their own k-mesh, these sums have 0.26 states per eV and atom at the Fermi level.", "The resistivity times λ is 29.5 × 10⁻¹⁶ Ω m² in the ab plane and 1700 along c, with a harmonic mean of 43.8. A product of over 999 isn't given as a value, since it is only rough, and the k-mesh's noise can make it far too low.", "The remaining notes are on the crystal's structure and ground state.", "By the formula's charges, its Te has a partly filled s shell, so in the real crystal those ions may split into two valences and open a gap. In our tests BaBiO₃, SrBiO₃ and BiO₂ were metals with one Bi site, but had gaps in lower forms with two."]}, "run_times": {"this_property": ["r²SCAN single point with band energies, 5 runs (18 atoms, 196 k-points): from 8 s (bands at 43 k-points) to 19 s (bands at 320 k-points) on 16 vCPUs (AMD EPYC), summing to 71 s.", "BoltzTraP2, band interpolation and Boltzmann transport, 3 runs (18 atoms, 2 bands): from 3 s (43 irreducible k-points) to 3 s (237 irreducible k-points) on 4 vCPUs (AMD EPYC), summing to 9 s.", "Together these used 20 vCPU-minutes."]}}